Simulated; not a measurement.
{"formula": "Hf2ZrFe3", "space_group": "P4/mmm", "property": "Bader charges", "method": {"name": "r²SCAN, with Bader's analysis of the density", "program": "our DFT code", "known_error": "In our tests on over 100 crystals, our DFT code's and VASP's mean charges of an element differed by 0.01 e in the median, and by about 0.3 e at most, in perchlorates, where our DFT code's match a calculation with all the electrons."}, "notes": ["A Bader charge is not an oxidation state: in a salt it's usually smaller, and in an alloy it also counts how the atoms share the space.", "Our own script averages the atoms' charges, and gives any maximum of the density on a bond between two like atoms of a non-metal or metalloid to those atoms.", "Electrons between the atoms, as in an electride, count as an atom's unless the density has a maximum there.", "The values leave out spin–orbit coupling.", "The remaining notes are on the crystal's structure and ground state.", "r²SCAN puts the magnetic metals Cr, Fe and Co too low in energy beside many of their compounds, so one that has been made can seem unstable, most of all where that element is among its competing phases.", "r²SCAN can give a metal moments that are too large, or that the real one lacks, and can choose the wrong order."], "structure": {"cell": {"a": 3.163, "c": 9.374}, "sites": [["Hf", "2g", 0, 0, 0.3344], ["Zr", "1a", 0, 0, 0], ["Fe", "1d", 0.5, 0.5, 0.5], ["Fe", "2h", 0.5, 0.5, 0.1687]], "relaxed_in": "r²SCAN", "starting_structure": "a calculated one from the Alexandria database"}, "values": {"mean_charges_e": {"Hf": 1.26, "Zr": 1.26, "Fe": -1.26}, "mean_basin_volumes_Å3": {"Hf": 14.0, "Zr": 14.0, "Fe": 17.2}}, "ground_state": {"method": "r²SCAN", "program": "our DFT code", "energy_above_hull_meV_per_atom": 106, "magnetic_order": "antiferromagnetic"}, "run_times": {"this_property": ["Our DFT code, r²SCAN single point with Bader charges (12 atoms, 512 k-points, spin-polarised): 35 s on 16 vCPUs (AMD EPYC)."]}}